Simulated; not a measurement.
{"formula": "GeSiS3", "space_group": "P2_1/c", "property": "electronic permittivity and Born charges", "method": {"name": "HSE06 perturbation theory, with the ions held, on the structure from r²SCAN+rVV10", "program": "dft", "known_error": "In our tests of HSE06 on 19 crystals without moments, the electronic permittivity was typically 2% from the measured one, and at worst 35% too low."}, "notes": ["Those differ slightly, which adds to the error of any difference between the runs, and can by itself fail a check.", "The indices and the reflectance, at normal incidence, hold well below the gap and above the vibrations, and the polarisability is by Clausius and Mossotti's relation. A single permittivity is a mean over directions, and the single index and the reflectance follow from the mean electronic permittivity. The principal indices are listed lowest first, and the birefringence is their spread.", "Tensors have x along a and y in the plane of a and b, and a Born tensor is that of the atom at its site's listed position, with a row for each direction of the field. An element's sites are numbered in the structure's order.", "The structure's stability wasn't tested in HSE06.", "The remaining notes are on the crystal's structure and ground state.", "The gap in r²SCAN+rVV10 is typically 20 to 30% too narrow, by our tests."], "caution": "Some of these results are doubtful; see the notes after them.", "structure": {"cell": {"a": 7.05, "b": 10.491, "c": 6.562, "beta": 107.14}, "sites": [["Ge", "4e", 0.1244, 0.0429, 0.2774], ["Si", "4e", 0.3083, 0.7245, 0.4861], ["S", "4e", 0.0492, 0.664, 0.9], ["S", "4e", 0.2169, 0.5296, 0.4398], ["S", "4e", 0.5084, 0.7355, 0.8039]], "relaxed_in": "r²SCAN+rVV10", "starting_structure": "a calculated one from the Alexandria database"}, "values": {"electronic_permittivity": 5.62, "refractive_index": 2.37, "principal_refractive_indices": [2.182, 2.418, 2.503], "birefringence": 0.321, "reflectance_below_the_gap": 0.165, "electronic_polarisability_Å3_per_formula_unit": 16.8, "electronic_permittivity_tensor": [[4.97, 0, -0.52], [0, 5.85, 0], [-0.52, 0, 6.06]], "born_charges_e": [{"site": "Ge", "mean": 2.56, "tensor": [[1.96, -0.02, -0.57], [-0.57, 2.77, 0.05], [-0.55, -0.03, 2.96]]}, {"site": "Si", "mean": 2.8, "tensor": [[2.3, 0.63, -0.12], [-0.49, 3.15, -0.2], [-0.17, -0.32, 2.94]]}, {"site": "S1", "mean": -1.96, "tensor": [[-1.37, -0.27, 0.25], [-0.63, -3.06, -0.41], [0.47, -0.51, -1.46]]}, {"site": "S2", "mean": -1.82, "tensor": [[-1.49, -0.74, 0.11], [-0.77, -1.94, 0.28], [-0.15, 0.56, -2.04]]}, {"site": "S3", "mean": -1.57, "tensor": [[-1.39, 0.04, 0.33], [-0.06, -0.92, -0.25], [0.41, -0.3, -2.41]]}]}, "ground_state": {"method": "r²SCAN+rVV10", "program": "dft", "energy_above_hull_meV_per_atom": 26, "magnetic_order": "none"}, "notes_on_the_results": {"notes": ["The field's k-mesh was a little too coarse. So HSE06's response is corrected by two thirds of the change that r²SCAN shows from that mesh to a converged one, since HSE06's electronic permittivity changed by about that share in our tests. Uncorrected, the mean electronic permittivity is 5.52.", "Light that passes straight through the layers has indices of 2.418 and 2.501, which differ by 0.083."]}, "run_times": {"this_property": ["HSE06 single point (20 atoms, 12 k-points): 24 s on 16 vCPUs (AMD EPYC).", "HSE06 DFPT permittivity and Born charges with their ground state (20 atoms, 12 k-points): 12 min on 32 vCPUs (AMD EPYC).", "r²SCAN DFPT permittivity and Born charges with their ground state (20 atoms, 12 k-points): 70 s on 16 vCPUs (AMD EPYC).", "r²SCAN DFPT permittivity and Born charges with their ground state (20 atoms, 32 k-points, further k-points of its own for the field's response): 4 s on one H100 GPU.", "Together these used 6.6 vCPU-hours and 4 s of an H100."]}}